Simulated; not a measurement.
{"formula": "LaPd4Te2", "space_group": "P4_2/mnm", "property": "relaxed structure and formation energy", "method": {"name": "r²SCAN", "program": "our DFT code", "known_error": "On compounds other than oxides and halides in our tests, it missed measured formation enthalpies by 0.06 eV per atom and volumes by 1.6% on average. Its competing phases and elements may have used any of our builds. Put on one zero, their energies agreed within 0.13 meV per atom in nine of ten, but about one magnetic run in fifty ended in another state."}, "notes": ["A learned potential took the relaxation's first steps, and DFT finished it. No distortion of lower symmetry was looked for, except any that an order of spins or orbitals brings, so the crystal may be unstable against one.", "The values with spin–orbit coupling rest on a further run, with no atom moved. All the others leave it out. In our tests on six compounds, our DFT code and VASP differed by 0.01 eV per atom on average in the coupling's effect on the formation energy.", "The hull is built from a list of measured and predicted phases of these elements, in the same method. Most of those were relaxed by a learned potential and then loosely by DFT, which in a few left the potential's cell as it was.", "In our tests the cohesive energies of 22 transition metals missed by 0.4 eV per atom on average, and a compound carries its elements' errors in proportion.", "The states at the Fermi level are averaged over about 0.1 eV.", "Our list of phases has no other structure of this formula, so none was compared."], "structure": {"cell": {"a": 8.071, "c": 4.36}, "sites": [["La", "2a", 0, 0, 0], ["Pd", "8i", 0.1471, 0.598, 0], ["Te", "4f", 0.2831, 0.2831, 0]], "relaxed_in": "r²SCAN", "before_relaxation": {"source": "a calculated one from the Alexandria database", "space_group": "P4_2/mnm", "cell": {"a": 8.076, "c": 4.413}, "sites": [["La", "2a", 0, 0, 0], ["Pd", "8i", 0.1481, 0.5983, 0], ["Te", "4f", 0.2837, 0.2837, 0]]}}, "values": {"formation_energy_eV_per_atom": -0.806, "energy_above_hull_meV_per_atom": 0, "cohesive_energy_eV_per_atom": 4.36, "band_gap_eV": 0.0, "states_at_fermi_level_per_eV_per_atom": 0.55, "unenhanced_sommerfeld_coefficient_mJ_per_K2_per_mol_of_atoms": 1.3, "density_g_per_cm3": 9.59, "volume_Å3_per_atom": 20.28, "magnetic_order": "none", "formation_energy_with_spin_orbit_eV_per_atom": -0.795, "band_gap_with_spin_orbit_eV": 0.0, "states_at_fermi_level_with_spin_orbit_per_eV_per_atom": 0.55, "dimensions_of_bonding": 3, "is_polar": false, "nearest_neighbours_Å": {"Pd–Te": 2.7, "La–Te": 3.23}, "neighbours": {"La": "6 Te (2 at 3.23 and 4 at 3.30 Å) and 12 Pd (4 at 3.45 and 8 at 3.67 Å) [LaTe₆ octahedron, angles 83 to 97°]", "Pd": "3 Te (2 at 2.70 and 1 at 2.77 Å), 6 Pd (1 at 2.85, 1 at 2.91 and 4 at 2.97 Å) and 3 La (1 at 3.45 and 2 at 3.67 Å) [1 more Te at 3.60 Å]", "Te": "6 Pd (4 at 2.70 and 2 at 2.77 Å) and 3 La (1 at 3.23 and 2 at 3.30 Å)"}, "lowest_mixture_of_other_formulas": [{"formula": "Pd5Te", "space_group": "C2/m", "share_of_atoms": 0.536, "formation_energy_eV_per_atom": -0.208, "structure_is_by_analogy": true}, {"formula": "La2PdTe3", "space_group": "Pnma", "share_of_atoms": 0.393, "formation_energy_eV_per_atom": -1.603, "structure_is_from": "Alexandria"}, {"formula": "LaPd5", "space_group": "P6/mmm", "share_of_atoms": 0.071, "formation_energy_eV_per_atom": -0.594, "structure_is_from": "the Materials Project"}], "energy_above_that_mixture_meV_per_atom": -22}, "notes_on_the_results": {"notes": ["Through its 6 Te, La shares edges with 2 La and 12 Pd, and corners with 8 La (La–Te–La 139°) and 12 Pd. Through its 3 Te, Pd shares edges with 3 La and 1 Pd, and corners with 3 La and 13 Pd (Pd–Te–Pd 66 to 152°).", "The formation energy is relative to double hcp La, fcc Pd (ferromagnetic in r²SCAN, unlike the real metal; the moments lower that metal by about 10 meV per Pd atom) and trigonal Te.", "The relaxed crystal is itself among the listed phases, one from Alexandria.", "No lower state came from starting with parallel spins."]}, "run_times": {"relaxation_and_ground_state": ["The learned potential PET-MAD, first guess at the structure, which DFT may not use (14 atoms): 13 s on 4 vCPUs (AMD EPYC).", "Our DFT code, r²SCAN single point, 4 runs (14 atoms): from 11 s (108 k-points, light settings) to 51 s (300 k-points) on 4 vCPUs, summing to 97 s.", "Our DFT code, r²SCAN single point (14 atoms, 108 k-points, spin-polarised, light settings): 3 s on one H100 GPU.", "Our DFT code, r²SCAN relaxation, 2 runs (14 atoms): 26 s (300 k-points, 4 steps) and 27 s (160 k-points, 6 steps) on 4 vCPUs (Intel Xeon 6975P-C).", "Our DFT code, r²SCAN single point with band energies (14 atoms, 160 k-points, bands at 103 k-points): 44 s on 4 vCPUs (Intel Xeon 6975P-C).", "Our DFT code, r²SCAN single point with density of states (14 atoms, 64 k-points, 512-point k-mesh for the density of states): 21 s on 4 vCPUs (Intel Xeon 6975P-C).", "Our DFT code, r²SCAN+SOC single point with density of states (14 atoms, 64 k-points, 512-point k-mesh for the density of states): 23 s on 16 vCPUs (AMD EPYC).", "Together these used 21 vCPU-minutes and 3 s of an H100."]}}